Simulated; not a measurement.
{"formula": "SrPd3In2", "space_group": "P6/mmm", "property": "orbital make-up of the electronic states", "method": {"name": "r²SCAN, with Löwdin's projections of the states", "program": "our DFT code", "known_error": "In our tests on 61 crystals, our DFT code and VASP agreed within 0.05 eV on a centre and 1 point on a share nine times in ten, but another choice of orbitals often changes a share by 10 to 60% of itself, and typically moves a centre by 0.1 eV, or by 0.3 for an early metal's d and 0.7 for a metal's p."}, "notes": ["Our DFT code projects the states on free atoms' orbitals, made orthogonal by Löwdin's method, and our own script averages over energy, so counts and shares are approximate.", "A shell's centre is the mean energy of the middle 80% of its filled states, over all its element's atoms, and its marks are the means around their 10% and 90% points. Its count includes its share of the bonds, so a formally empty shell has one too.", "Energies are from the Fermi level, and states are counted down to −12 eV, or −17 for In 5s and In 5p. A shell may have gaps between its marks, so its centre is a mean and needn't be a level. Weight in a distant band can pull a mark far out, and the centre too.", "Densities of states are of both spins, and are converged to about 5%, except beside narrow peaks and in dips. Those at the Fermi level are averaged over about 0.1 eV, so beside a steep edge they take in its tail.", "The rest of the states lies in shells that aren't named, such as most elements' outer s, or in no orbital, as between the atoms. Most metals' empty p shells aren't projected on, so their neighbours' counts and shares take in part of that weight.", "The empty d shell of Sr is projected on for the shares, and not for the counts.", "The d shell of Sr is wide enough to take in part of the neighbours' states, so its weight at the Fermi level can be too high.", "These states are calculated without spin–orbit coupling, which would split In 5p."], "caution": "The crystal's structure or ground state is in some doubt; see the notes after the results.", "structure": {"cell": {"a": 5.865, "c": 4.257}, "sites": [["Sr", "1a", 0, 0, 0], ["Pd", "3g", 0.5, 0, 0.5], ["In", "2c", "1/3", "2/3", 0]], "relaxed_in": "r²SCAN", "starting_structure": "a calculated one from the Open Quantum Materials Database"}, "values": {"filled_shells": {"Pd 4d": {"electrons_per_atom": 9.4, "centre_eV": -2.98, "lower_mark_eV": -4.3, "upper_mark_eV": -1.8}, "In 5s": {"electrons_per_atom": 1.2, "centre_eV": -6.05, "lower_mark_eV": -8.0, "upper_mark_eV": -1.7}, "In 5p": {"electrons_per_atom": 2.2, "centre_eV": -2.91, "lower_mark_eV": -5.8, "upper_mark_eV": -0.5}}, "states_at_the_fermi_level_per_eV_per_atom": 0.22, "mean_states_per_eV_per_atom_in_ranges_from_the_fermi_level": {"−1.5 to 0 eV": 0.4, "−0.3 to 0 eV": 0.25, "0 to 0.3 eV": 0.29, "0 to 1.5 eV": 0.44}, "shares_at_the_fermi_level_percent": {"In 5p": 46, "Pd 4d": 27, "Sr 4d": 11, "In 5s": 6, "the rest": 10}, "states_at_the_fermi_level_per_eV_per_atom_of_its_element": {"Sr 4d": 0.15, "Pd 4d": 0.12, "In 5s": 0.041, "In 5p": 0.31}}, "ground_state": {"method": "r²SCAN", "program": "our DFT code", "energy_above_hull_meV_per_atom": 20, "magnetic_order": "none"}, "notes_on_the_results": {"notes": ["Within 1.5 eV of the Fermi level the density of states, per eV and atom and averaged over about 0.1 eV, is highest (0.66) at +0.80 eV. Within 1.5 eV of the Fermi level it is lowest (0.22) at the Fermi level.", "The remaining notes are on the crystal's structure and ground state.", "The crystal lies 20 meV per atom above another structure of this formula, one from our own calculations in space group P6mm."]}, "run_times": {"this_property": ["Our DFT code, r²SCAN single point with density of states, 2 runs (6 atoms, 392 k-points, 2,704-point k-mesh for the density of states): 30 s each on 4 vCPUs (AMD EPYC).", "Of these, the runs added for the analysis of the shells (methods run: r²SCAN) used 2.0 vCPU-minutes.", "Of these, the runs added for the analysis of the Fermi level (methods run: r²SCAN) used 2.0 vCPU-minutes.", "A calculation may also rest on runs that weren't added for it."]}}